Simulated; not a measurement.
{"formula": "VCrMn", "space_group": "P4mm", "property": "Bader charges", "method": {"name": "r²SCAN, with Bader's analysis of the density", "program": "our DFT code", "known_error": "In our tests on over 100 crystals, our DFT code's and VASP's mean charges of an element differed by 0.01 e in the median, and by about 0.3 e at most, in perchlorates, where our DFT code's match a calculation with all the electrons."}, "notes": ["Sites are numbered by element in the order of the structure's list, and are given only where an element's atoms differ by 0.05 e or more.", "A Bader charge is not an oxidation state: in a salt it's usually smaller, and in an alloy it also counts how the atoms share the space.", "Our own script averages the atoms' charges, and gives any maximum of the density on a bond between two like atoms of a non-metal or metalloid to those atoms.", "Electrons between the atoms, as in an electride, count as an atom's unless the density has a maximum there.", "The remaining notes are on the crystal's structure and ground state.", "r²SCAN puts the magnetic metals Cr, Fe and Co too low in energy beside many of their compounds, so one that has been made can seem unstable, most of all where that element is among its competing phases.", "r²SCAN can give a metal moments that are too large, or that the real one lacks, and can choose the wrong order.", "r²SCAN's large moments on V or Cr made several metals' volumes over 5% too large in our tests."], "values": {"mean_charges_e": {"V": 0.56, "Cr": -0.05, "Mn": -0.5}, "charges_of_unlike_sites_e": {"Cr1": 0.09, "Cr2": -0.2, "Mn1": -0.59, "Mn2": -0.41}, "mean_basin_volumes_Å3": {"V": 11.6, "Cr": 13.4, "Mn": 14.6}}, "structure": {"cell": {"a": 2.983, "c": 8.891}, "sites": [["V", "1a", 0, 0, 0], ["V", "1a", 0, 0, 0.3339], ["Cr", "1a", 0, 0, 0.6642], ["Cr", "1b", 0.5, 0.5, 0.4999], ["Mn", "1b", 0.5, 0.5, 0.1676], ["Mn", "1b", 0.5, 0.5, 0.8355]], "relaxed_in": "r²SCAN", "starting_structure": "a calculated one from the Alexandria database"}, "ground_state": {"method": "r²SCAN", "program": "our DFT code", "energy_above_hull_meV_per_atom": 27, "magnetic_order": "ferrimagnetic"}, "run_times": {"this_property": ["Our DFT code, r²SCAN single point with Bader charges (6 atoms, 1,152 k-points, spin-polarised): 1.9 min on 4 vCPUs (AMD EPYC)."]}}